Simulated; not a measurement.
{"defect": "Ti in place of Al", "passivant": "H", "place": "1.3 Å into the amorphous Al₂O₃ from interface 1, amorphous InGaZnO₄ under amorphous Al₂O₃", "stack": "amorphous Al₂O₃ on amorphous InGaZnO₄", "series": ["H beside an impurity on one Al site of amorphous Al₂O₃ (at Al182) in a stack of amorphous Al₂O₃ on amorphous InGaZnO₄, by the impurity"], "model": "The clean cell has 270 atoms and is 11.0 × 11.0 Å in the plane. It repeats 14 Å of amorphous InGaZnO₄ and 11 Å of amorphous Al₂O₃, with no vacuum. The periodic stack has 14 Å of amorphous InGaZnO₄ and 11 Å of amorphous Al₂O₃, with two abrupt interfaces and no hydrogen. Both glasses were melted and quenched together, with walls to keep their cations from mixing, on the learned potential NEP89, and then annealed on the learned potential PET-MAD, while a restraint kept the layers from polarising along the normal. This one was chosen from 8 that r²SCAN relaxed, by their energies, gaps, built-in fields and odd coordinations. r²SCAN aged it by keeping whichever of 630 local disturbances lowered it, and relaxed its atoms and its period at a fixed area. The disorder of so small a cell leaves a built-in field of about 0.4 V/nm in the amorphous InGaZnO₄, in r²SCAN. It is one model of many possible local structures.", "method": "Plane-wave PAW DFT in our DFT code, with waves that fade out about a cutoff of 510 eV and end at 561, the one k-point (¼, ¼, ¼) and 0.01 eV of Gaussian smearing. The meta-GGA r²SCAN and the screened hybrid HSE06 each relaxed all the atoms, at a fixed lattice. The learned potential PET-MAD, which knows no charge, relaxed 78 starts of the bare defect and 78 with the passivant, and proposed their forms. Rough neutral single points, and then the relaxed states' orbitals, suggested which charges could be stable with the Fermi level between about 0.0 and 4.2 eV on HSE06's scale below. No charge past ±4 was tried, nor past ±2 in a cell that differs from the clean one only by an O atom or an added H. r²SCAN relaxed the likeliest forms, and any that were built by rule, with the charge +1 or 0 when bare and +2, +1, 0 or −1 with the passivant. In each charge that the bare defect or the passivated one held, it also relaxed any new form among the lowest two that another learned potential found from those forms and 32 or more distortions. For the bare and the passivated defect that search had two rounds, whose starts and forms are counted together, repeats included. The second had more and other distortions, and handed up to twice as many forms to r²SCAN. HSE06 relaxed the lowest of them, and further starts. Each charge's lowest state was then solved again with a free spin and a search for lower electronic states. A charge counts only if it stays at the defect, and its periodic images are removed by this study's own solution of Komsa and Pasquarello's model for layered dielectrics. The single points are only of the charges that HSE06 holds. So small a cell can't show a shallow level. A layer's band edges are calculated apart, in the same functional on a k-mesh, and lined up by the potential at its inner atoms. They are the bulk material's, and lack a thin layer's confinement, though a monolayer's are those of the lone sheet. A crystal's have r²SCAN's shift from spin–orbit coupling, which nothing else has, and a glass's lie in the tails of its bands. No energy has vibrations or temperature.", "known_errors": "Against 10 measured activation energies of H₂'s reaction with dangling bonds and of the H's loss, with zero-point terms, HSE06 was 0.35 eV off on average (16% of their size). That missed our marks, but beat predicting no change between like cases. The others' mean misses were: HISS 0.36 eV (17%), r²SCAN 0.39 eV (18%). At the Si and Ge of a channel, its barriers counted from H₂ in the gas were on average 0.33 eV too low (21%), and its energies to free an H atom 0.48 eV too high (18%). Some of the measured barriers count from H₂ dissolved in the oxide, which could move that first error by 0.1 eV (6%) either way. Those are all in Si, SiGe, SiC or SiO₂, and no other material's, passivant's or step's energy was checked. r²SCAN's anharmonic X–H stretches were on average 2.6% from 12 measured ones, some of them on free surfaces. That failed our check, as it did no better between like cases than predicting no change. Against 10 measured levels of dangling bonds at Si and SiC under SiO₂, HSE06 was 0.58 eV off on average (28% of the gap). That failed our check, as it did no better between like cases than predicting no change. On Si its +1/0 levels were on average 0.31 eV too low (28%), and its 0/−1 levels 0.13 eV too high (12%). On SiC those of a C adatom over a second-layer C, which may not be the measured centre, were 2.01 eV too high (62%). Against 46 measured levels of main-group defects in bulk crystals, placed in the middle of such stacks' channels, HSE06 gave a value for 43, and was 0.13 eV off on average (7% of the gap). That missed our marks, but beat predicting no change between like cases. Against 24 measured levels of transition metals placed likewise, HSE06 was 0.18 eV off on average (13% of the gap). That passed our check. Against 9 measured levels in insulators, which are less surely assigned, HSE06 gave a value for 7, and was 0.54 eV off on average (8% of the insulator's calculated gap), mostly too low. That missed our marks, but beat predicting no change between like cases. Against 36 measured valence offsets at insulators, HSE06 was 0.73 eV off on average (36% of their size), mostly too low. That missed our marks, but beat predicting no change between like cases. HSE06's isotropic hyperfine couplings were a median of 22% from 9 measured ones. That missed our marks, but beat predicting no change between like cases. This stack's HSE06 barrier for holes from amorphous InGaZnO₄ into amorphous Al₂O₃, as a mean over its interfaces, is 1.21 eV (127%) under one laboratory's measurement, and has the opposite sign, so which side's band edge is the higher is probably wrong here. A 4×4 k-mesh moved r²SCAN's formation energies of seven defects by up to 0.03 eV (about 1%) in a stack on Si that is 12 Å wide, and a Si vacancy's by 0.18 eV (about 5%) in one of 11 Å. The search for forms had one round unless the method says two, and it can miss a lower one, above all in a glass. After one round, a harder search put some charge over 0.1 eV lower in r²SCAN in 18 of 70 random defects, by 0.55 eV on average (19% of those formation energies) and up to 1.3. After two, a third round did so in 8 of 50 others, by 0.47 eV on average (23% of those formation energies) and up to 1.0. A state with fewer than two unpaired electrons had our DFT code's light search for lower electronic states, and its standard one lowered none of 180 such states. In 139 defects, VASP's r²SCAN levels on the same structures differed by 0.02 eV on average (0.8% of the first layer's HSE06 gap). In 73 cases drawn at random, a wider search from another seed found a passivated form over 0.1 eV lower in r²SCAN for 21, by up to 3.44 eV (74% of its binding energy). In 69 cases, VASP's r²SCAN binding energy on the same structures differed by 0.03 eV on average (0.5%).", "notes": ["In HSE06's charge +2 and +1 the passivant isn't bonded to Ti271, as it is in the rest. A level between the two sorts moves the passivant, which may have a barrier.", "The lone interstitial: In HSE06's charge +1 it brings the new bonds Ga9–O96, In21–O72, In39–O117 and O251–H271.", "In HSE06 the valence band of amorphous Al₂O₃ reaches into the gap of amorphous InGaZnO₄, to 0.34 eV, so a level or a Fermi level under that lies in that band.", "At a level outside the gap of amorphous InGaZnO₄, one of the two charges would in time give its carrier to those bands. It stays at the defect here, since this thin cell's gap is wider or its own atoms hold it.", "Bare: The defect may have further levels in its own layer's wider gap, since a charge whose orbital lies in the bands of amorphous InGaZnO₄ can't be kept on it here.", "With the passivant: In charge +2 the atoms ended in different forms in HSE06 and r²SCAN, so part of their difference is one of structure.", "With the passivant: The defect may have further levels in its own layer's wider gap, since a charge whose orbital lies in the bands of amorphous InGaZnO₄ can't be kept on it here.", "With the passivant: In charge +2 it lies 0.2 Å into the amorphous Al₂O₃ from interface 1, amorphous InGaZnO₄ under amorphous Al₂O₃.", "With the passivant: In charge +1 it lies 0.3 Å into the amorphous Al₂O₃ from interface 1, amorphous InGaZnO₄ under amorphous Al₂O₃."], "conventions": "Edges, levels and orbitals count from each functional's own valence edge of amorphous InGaZnO₄, where that layer comes nearest to the bare defect, though a lone interstitial inside that layer counts from the edge at its own place. A built-in field makes that edge vary with depth, which moves any energy that changes the charge. A binding energy is what it takes to remove the passivant, and a reaction energy is negative where passivation gives energy off. An energy at an edge or at mid-gap has the Fermi level there in amorphous InGaZnO₄, and each defect in its lowest held charge. Atoms keep their numbers in the clean stack, added ones follow those, and z runs across the layers. Each near atom is at its periodic image nearest the defect, so a bond may cross the cell's edge. An IAO charge is an atom's charge in our DFT code's intrinsic atomic orbitals.", "band_edges_eV": {"HSE06": {"amorphous InGaZnO₄": {"valence": 0.0, "conduction": 2.62}, "amorphous Al₂O₃": {"valence": 0.34, "conduction": 5.78}}, "HISS": {"amorphous InGaZnO₄": {"valence": 0.0, "conduction": 3.55}, "amorphous Al₂O₃": {"valence": 0.27, "conduction": 6.78}}, "TASK": {"amorphous InGaZnO₄": {"valence": 0.0, "conduction": 2.47}, "amorphous Al₂O₃": {"valence": 0.24, "conduction": 6.36}}, "r²SCAN": {"amorphous InGaZnO₄": {"valence": 0.0, "conduction": 1.51}, "amorphous Al₂O₃": {"valence": 0.31, "conduction": 4.68}}}, "binding_energy_eV": {"against a free H atom": {"with both in charge +1": {"HSE06": 2.61, "HISS": 3.15}, "with both in charge 0": {"HSE06": 1.16, "HISS": 0.59}, "at the valence edge": {"HSE06": 5.29, "HISS": 5.9, "r²SCAN": 4.42}, "at mid-gap": {"HSE06": 3.97, "HISS": 4.13, "r²SCAN": 3.66}, "at the conduction edge": {"HSE06": 2.66, "HISS": 2.71, "r²SCAN": 2.91}}, "against interstitial H, as found at one place 5.2 Å into the amorphous Al₂O₃": {"at the valence edge, where HSE06 gives that the charge +1": {"HSE06": 0.12}, "at mid-gap, where HSE06 gives that the charge +1": {"HSE06": 0.12}, "at the conduction edge, where HSE06 gives that the charge +1": {"HSE06": 0.12}}}, "reaction_energy_at_mid-gap_eV": {"exchanging atoms with H₂ molecules": {"HSE06": -1.71, "HISS": -1.86}}, "effect on the gap of amorphous InGaZnO₄": {"bare, it has the charge +1 across the gap, as a fixed charge or an ionised donor; with the passivant, it has the charge +2 across the gap, as a fixed charge or an ionised donor": ["HSE06", "r²SCAN"], "bare, it has a deep level in the gap; with the passivant, it has a deep level in the gap": ["HISS"], "bare, it has the charge +1 across the gap, as a fixed charge or an ionised donor; with the passivant, it has a deep level in the gap": ["TASK"]}, "lowest_held_charges_as_the_Fermi_level_rises_through_that_gap": {"bare": {"HSE06": ["+1"], "HISS": ["+1", "0"], "TASK": ["+1"], "r²SCAN": ["+1"]}, "passivated": {"HSE06": ["+2"], "HISS": ["+2", "+1"], "TASK": ["+2", "+1"], "r²SCAN": ["+2"]}}, "charge_transition_levels_eV": {"bare": {"+1/0": {"HSE06": 3.1, "HISS": 3.12, "TASK": 2.86}}, "passivated": {"+2/+1": {"HSE06": 2.68, "HISS": 2.75, "TASK": 2.29}, "+1/0": {"HSE06": 4.55, "HISS": 5.67, "TASK": 2.94}}}, "agreement_of_the_functionals": {"spread_of_the_binding_energy_at_mid-gap": "0.47 eV, or 12% of HSE06's binding energy", "all_give_the_reaction_with_the_elements_one_sign": true}, "bare_at_mid-gap_in_HSE06": [{"charge": "+1", "net_spin_moment_mu_B": 0, "atoms": [{"atom": "Ti271", "bonds_angstrom": {"O115": 1.863, "O113": 1.871, "O62": 1.913, "O210": 1.987, "O84": 2.021, "O98": 2.535}, "iao_charge": 1.67}, {"atom": "Ga7", "bonds_angstrom": {"O225": 1.843, "O102": 1.909, "O119": 1.925, "O117": 1.961, "O83": 2.131}, "iao_charge": 1.15, "iao_charge_in_the_clean_stack": 1.17}, {"atom": "O84", "bonds_angstrom": {"Ga14": 1.815, "Ti271": 2.021, "Zn59": 2.076}, "bond_angles_degrees": [96.5, 108.8, 131.7], "iao_charge": -0.91, "iao_charge_in_the_clean_stack": -0.89}, {"atom": "In31", "bonds_angstrom": {"O130": 2.012, "O70": 2.047, "O112": 2.052, "O206": 2.208}, "bond_angles_degrees": [84.2, 95.7, 96.3, 98.3, 116.4, 145.1], "iao_charge": 1.26, "iao_charge_in_the_clean_stack": 1.25}, {"atom": "O117", "bonds_angstrom": {"Ga8": 1.868, "Ga7": 1.961, "In25": 2.273}, "bond_angles_degrees": [92.9, 100.0, 107.5], "iao_charge": -0.8, "iao_charge_in_the_clean_stack": -0.82}, {"atom": "O113", "bonds_angstrom": {"Al157": 1.801, "Ti271": 1.871, "Al146": 1.873}, "bond_angles_degrees": [98.2, 105.0, 156.0], "iao_charge": -0.76, "iao_charge_in_the_clean_stack": -0.9}, {"atom": "Al169", "bonds_angstrom": {"O105": 1.725, "O254": 1.735, "O119": 1.769, "O115": 1.77}, "bond_angles_degrees": [104.0, 104.3, 108.4, 109.8, 110.7, 119.6], "iao_charge": 1.35, "iao_charge_in_the_clean_stack": 1.35}, {"atom": "O115", "bonds_angstrom": {"Al169": 1.77, "Al146": 1.847, "Ti271": 1.863}, "bond_angles_degrees": [99.4, 119.6, 133.7], "iao_charge": -0.8, "iao_charge_in_the_clean_stack": -0.89}], "new_bonds_angstrom": {"Ga7–O83": 2.13, "Ga7–O117": 1.96, "Ga8–O130": 2.28, "O62–Ti271": 1.91, "O84–Ti271": 2.02, "O98–Ti271": 2.53, "O113–Al157": 1.8, "O113–Ti271": 1.87, "O115–Al169": 1.77, "O115–Ti271": 1.86, "Al146–O213": 2.23, "O210–Ti271": 1.99}, "broken_bonds_angstrom": {"Ga7–O84": 3.69, "In31–O117": 2.65, "O113–Al169": 4.12, "O115–Al157": 4.11}, "largest_move_of_a_host_atom_angstrom": {"within 5 Å": 2.42, "beyond": 0.31}, "localised_orbitals": [{"eV": 4.07, "spin": "both", "filling": 0.0, "share_on_the_near_atoms": 0.86, "largest_shares": {"Ti271": 0.67}}, {"eV": 4.22, "spin": "both", "filling": 0.0, "share_on_the_near_atoms": 0.9, "largest_shares": {"Ti271": 0.7}}, {"eV": 4.6, "spin": "both", "filling": 0.0, "share_on_the_near_atoms": 0.86, "largest_shares": {"Ti271": 0.66}}], "included_correction_for_periodic_images_eV": 0.05}], "passivated_in_HSE06": [{"charge": "+2", "net_spin_moment_mu_B": 0, "atoms": [{"atom": "Ti271", "bonds_angstrom": {"O210": 1.823, "O62": 1.828, "O113": 1.87, "O115": 1.913, "O98": 2.217}, "iao_charge": 1.66}, {"atom": "H272", "bonds_angstrom": {"O84": 0.967}, "iao_charge": 0.38}, {"atom": "Ga7", "bonds_angstrom": {"O225": 1.843, "O102": 1.919, "O119": 1.929, "O117": 1.94, "O83": 2.064}, "iao_charge": 1.12, "iao_charge_in_the_clean_stack": 1.17}, {"atom": "O84", "bonds_angstrom": {"H272": 0.967, "Ga14": 1.852, "Zn59": 2.129}, "bond_angles_degrees": [102.2, 104.7, 106.1], "iao_charge": -0.83, "iao_charge_in_the_clean_stack": -0.89}, {"atom": "In31", "bonds_angstrom": {"O130": 2.007, "O70": 2.042, "O112": 2.067, "O206": 2.188}, "bond_angles_degrees": [85.7, 95.0, 96.9, 98.0, 116.2, 146.3], "iao_charge": 1.26, "iao_charge_in_the_clean_stack": 1.25}, {"atom": "O117", "bonds_angstrom": {"Ga8": 1.869, "Ga7": 1.94, "In25": 2.262}, "bond_angles_degrees": [93.2, 99.2, 108.0], "iao_charge": -0.8, "iao_charge_in_the_clean_stack": -0.82}], "new_bonds_angstrom": {"Ga6–O258": 2.28, "Ga7–O83": 2.06, "Ga7–O117": 1.94, "Ga8–O130": 2.23, "O62–Ti271": 1.83, "O84–H272": 0.97, "O98–Ti271": 2.22, "O113–Ti271": 1.87, "O115–Ti271": 1.91, "O210–Ti271": 1.82}, "broken_bonds_angstrom": {"Ga7–O84": 3.56, "In31–O117": 2.66}, "largest_move_of_a_host_atom_angstrom": {"within 5 Å": 1.31, "beyond": 0.3}, "localised_orbitals": [{"eV": 3.52, "spin": "both", "filling": 0.0, "share_on_the_near_atoms": 0.96, "largest_shares": {"Ti271": 0.78}}, {"eV": 3.93, "spin": "both", "filling": 0.0, "share_on_the_near_atoms": 0.77, "largest_shares": {"Ti271": 0.58}}, {"eV": 4.35, "spin": "both", "filling": 0.0, "share_on_the_near_atoms": 0.91, "largest_shares": {"Ti271": 0.7}}], "included_correction_for_periodic_images_eV": 0.28, "near_atoms_angstrom": {"Ti271": [-0.61, 0.27, 0.81], "O113": [1.02, 1.07, 0.35], "O62": [-1.8, -0.67, -0.2], "O210": [-0.27, -1.07, 2.0], "O134": [0.22, -2.32, -0.33], "O84": [-1.13, -1.84], "O115": [-0.98, 2.11, 1.18], "Al169": [2.45, 0.83, -0.68], "O105": [2.24, -0.56, -1.66], "Al179": [-1.44, -2.2, -1.19], "Al146": [0.67, 2.81, 0.81], "Al149": [1.87, -2.18, -1.07], "H272": [-0.57, 1.96, -2.32], "O98": [-2.42, 0.22, 2.1], "O82": [2.46, -1.9, 0.87], "O112": [-1.02, -1.68, -2.81], "Al192": [-3.41, -0.51, 0.67], "Ga14": [-2.69, 2.25, -1.43], "Zn59": [-1.79, -0.03, -3.34], "O119": [2.53, 2.18, -1.82], "Al157": [-2.68, 2.07, 1.76], "O225": [0.32, 3.76, -0.61], "O130": [1.83, -2.75, -2.85], "Ga7": [1.46, 3.77, -2.07], "In31": [0.05, -3.25, -3.62], "O102": [0.61, 3.25, -3.71], "In25": [0.08, -5.12, -0.33], "O83": [3.23, 4.56, -1.36], "Ga8": [2.8, -4.66, -2.23], "O117": [1.07, -5.35, -2.35], "O206": [0.3, -2.32, -5.59], "O70": [-1.03, -4.67, -4.61]}}, {"charge": "+1", "net_spin_moment_mu_B": 1, "atoms": [{"atom": "Ti271", "bonds_angstrom": {"O62": 1.931, "O113": 1.933, "O210": 1.943, "O115": 2.032, "O98": 2.358}, "iao_charge": 1.5}, {"atom": "H272", "bonds_angstrom": {"O84": 0.964}, "iao_charge": 0.39}, {"atom": "Ga7", "bonds_angstrom": {"O225": 1.833, "O102": 1.922, "O119": 1.938, "O117": 1.954, "O83": 2.042}, "iao_charge": 1.11, "iao_charge_in_the_clean_stack": 1.17}, {"atom": "O84", "bonds_angstrom": {"H272": 0.964, "Ga14": 1.853, "Zn59": 2.115}, "bond_angles_degrees": [102.4, 107.1, 107.5], "iao_charge": -0.83, "iao_charge_in_the_clean_stack": -0.89}], "new_bonds_angstrom": {"Ga7–O83": 2.04, "Ga7–O117": 1.95, "Ga8–O130": 2.22, "O62–Ti271": 1.93, "O84–H272": 0.96, "O98–Ti271": 2.36, "O113–Ti271": 1.93, "O115–Ti271": 2.03, "O210–Ti271": 1.94}, "broken_bonds_angstrom": {"Ga7–O84": 3.64}, "largest_move_of_a_host_atom_angstrom": {"within 5 Å": 1.36, "beyond": 0.3}, "hirshfeld_spins": {"Ti271": 0.89}, "hyperfine_couplings_MHz": [{"atom": "Ti271", "isotope": "Ti-47", "isotropic": 41.7, "principal_values": [21.7, 29.4, 73.9]}, {"atom": "O62", "isotope": "O-17", "isotropic": 4.4, "principal_values": [-0.4, 6.2, 7.3]}, {"atom": "O210", "isotope": "O-17", "isotropic": 4.2, "principal_values": [-0.1, 6.0, 6.8]}, {"atom": "O115", "isotope": "O-17", "isotropic": 0.7, "principal_values": [-5.6, 3.2, 4.6]}], "localised_orbitals": [{"eV": 2.05, "spin": "up", "filling": 1.0, "share_on_the_near_atoms": 0.97, "largest_shares": {"Ti271": 0.8}}, {"eV": 5.33, "spin": "up", "filling": 0.0, "share_on_the_near_atoms": 0.57, "largest_shares": {"Ti271": 0.4}}], "included_correction_for_periodic_images_eV": 0.04}, {"charge": "0", "net_spin_moment_mu_B": 0, "atoms": [{"atom": "Ti271", "bonds_angstrom": {"H272": 1.732, "O210": 1.868, "O113": 1.908, "O62": 1.92, "O115": 1.971, "O98": 2.52}, "iao_charge": 1.54}, {"atom": "H272", "bonds_angstrom": {"Ti271": 1.732}, "iao_charge": -0.21}, {"atom": "In22", "bonds_angstrom": {"O231": 2.058, "O203": 2.088, "O131": 2.156, "O64": 2.165, "O77": 2.198}, "iao_charge": 1.25, "iao_charge_in_the_clean_stack": 1.23}, {"atom": "O65", "bonds_angstrom": {"Ga19": 1.815, "Zn46": 1.977, "In35": 2.25}, "bond_angles_degrees": [99.1, 122.6, 137.9], "iao_charge": -0.98, "iao_charge_in_the_clean_stack": -0.95}, {"atom": "In25", "bonds_angstrom": {"O106": 2.096, "O225": 2.144, "O122": 2.174, "O229": 2.193, "O134": 2.388}, "iao_charge": 1.31, "iao_charge_in_the_clean_stack": 1.31}, {"atom": "O117", "bonds_angstrom": {"Ga8": 1.875, "In39": 2.205, "In31": 2.22}, "bond_angles_degrees": [90.3, 118.4, 129.3], "iao_charge": -0.82, "iao_charge_in_the_clean_stack": -0.82}, {"atom": "In37", "bonds_angstrom": {"O203": 2.056, "O242": 2.115, "O261": 2.116, "O68": 2.201, "O218": 2.445}, "iao_charge": 1.2, "iao_charge_in_the_clean_stack": 1.18}, {"atom": "O100", "bonds_angstrom": {"Ga15": 1.82, "Zn57": 2.021, "Zn45": 2.054}, "bond_angles_degrees": [98.9, 102.4, 138.7], "iao_charge": -1.06, "iao_charge_in_the_clean_stack": -1.0}], "new_bonds_angstrom": {"In25–O134": 2.39, "In37–O218": 2.45, "In39–O117": 2.2, "O62–Ti271": 1.92, "O98–Ti271": 2.52, "O105–Al153": 1.97, "O113–Ti271": 1.91, "O115–Ti271": 1.97, "Al146–O213": 2.12, "Al163–O254": 2.2, "O210–Ti271": 1.87, "Ti271–H272": 1.73}, "broken_bonds_angstrom": {"In22–O65": 3.09, "In25–O117": 2.72, "In37–O100": 2.88, "In39–O72": 3.21, "In40–O105": 2.66}, "largest_move_of_a_host_atom_angstrom": {"within 5 Å": 0.94, "beyond": 0.68}, "localised_orbitals": [{"eV": 0.02, "spin": "both", "filling": 1.0, "share_on_the_near_atoms": 0.77, "largest_shares": {"H272": 0.29, "Ti271": 0.09, "O113": 0.05}}, {"eV": 4.41, "spin": "both", "filling": 0.0, "share_on_the_near_atoms": 0.77, "largest_shares": {"Ti271": 0.6}}, {"eV": 4.93, "spin": "both", "filling": 0.0, "share_on_the_near_atoms": 0.35, "largest_shares": {"Ti271": 0.26, "In28": 0.04}}, {"eV": 4.97, "spin": "both", "filling": 0.0, "share_on_the_near_atoms": 0.56, "largest_shares": {"Ti271": 0.43}}], "included_correction_for_periodic_images_eV": 0.0}], "hydrogen's_vibrations_in_r²SCAN": {"charge": "+2", "stretches_with_only_that_bond's_atoms_moving_per_cm": [{"bond": "O84–H272", "length_angstrom": 0.979, "with_H": {"harmonic": 3473, "anharmonic_fundamental": 3223}, "with_D": {"harmonic": 2528, "anharmonic_fundamental": 2396}}], "harmonic_modes_of_its_H_with_all_other_atoms_held_per_cm": [741, 1079, 3379], "their_zero_point_energy_eV": {"H": 0.322, "D": 0.228}}, "higher_forms_with_the_passivant": {"charge +2": {"r²SCAN": [{"eV_higher": 0.04, "net_spin_moment_mu_B": 0, "new_bonds_angstrom": {"Ga6–O258": 2.06, "Ga7–O83": 2.19, "Ga7–O117": 1.97, "Zn59–O224": 2.11, "O62–Ti271": 1.9, "O84–Ti271": 2.24, "O84–H272": 0.97, "O98–Ti271": 2.34, "O113–Ti271": 1.87, "O115–Ti271": 1.88, "Al146–O213": 2.17, "O210–Ti271": 1.89}, "broken_bonds_angstrom": {"Ga7–O84": 3.3, "In31–O117": 2.57, "Zn59–O84": 3.42}}, {"eV_higher": 0.29, "net_spin_moment_mu_B": 0, "new_bonds_angstrom": {"Ga6–O258": 2.2, "Ga7–O83": 2.08, "Ga7–O117": 1.97, "Ga8–O130": 2.18, "O62–Ti271": 1.83, "O84–H272": 0.96, "O98–Ti271": 2.14, "O113–Ti271": 1.89, "O115–Ti271": 1.94, "O210–Ti271": 1.82}, "broken_bonds_angstrom": {"Ga7–O84": 3.48, "In31–O117": 2.57}}, {"eV_higher": 0.98, "net_spin_moment_mu_B": 0, "new_bonds_angstrom": {"Ga7–O83": 2.14, "Ga7–O117": 1.95, "Ga8–O130": 2.2, "O62–Ti271": 1.87, "O84–Ti271": 1.95, "O98–Ti271": 2.38, "O113–Al157": 1.8, "O113–Ti271": 1.9, "O115–Al169": 1.89, "O115–Ti271": 2.1, "O115–H272": 0.98, "Al146–O213": 2.06, "O210–Ti271": 1.96}, "broken_bonds_angstrom": {"Ga7–O84": 3.65, "In31–O117": 2.63, "O113–Al169": 4.18, "O115–Al157": 4.17}}, {"net_spin_moment_mu_B": 0, "new_bonds_angstrom": {"Ga6–O258": 2.13, "Zn59–O224": 2.16, "O62–Ti271": 1.98, "O84–Ti271": 2.29, "O105–Al153": 1.92, "O113–Ti271": 1.9, "O115–Ti271": 1.95, "O134–Ti271": 2.06, "O134–H272": 0.98, "Al146–O213": 2.13, "Al163–O254": 2.21, "O210–Ti271": 1.89}, "broken_bonds_angstrom": {"In40–O105": 2.96, "Zn59–O84": 3.22, "O82–Al153": 2.3, "O134–Al171": 3.0, "O134–Al179": 2.68, "Al156–O210": 2.53, "Al188–O229": 2.65}}, {"eV_higher": 1.38, "net_spin_moment_mu_B": 0, "new_bonds_angstrom": {"Ga6–O258": 2.06, "Zn59–O224": 2.06, "O62–Ti271": 2.06, "O84–Ti271": 2.12, "O98–Ti271": 2.4, "O113–Ti271": 1.85, "O115–Ti271": 1.87, "O134–H272": 0.97, "Al146–O213": 2.06, "O210–Ti271": 1.93}, "broken_bonds_angstrom": {"Zn59–O84": 3.6, "O134–Al179": 2.88, "Al156–O210": 2.58}}, {"eV_higher": 1.54, "net_spin_moment_mu_B": 0, "new_bonds_angstrom": {"Zn44–O104": 2.23, "O62–Ti271": 1.95, "O84–Ti271": 2.42, "O113–Ti271": 1.89, "O115–Ti271": 1.98, "O134–Ti271": 2.06, "O134–H272": 0.99, "O210–Ti271": 1.85}, "broken_bonds_angstrom": {"O134–Al171": 2.83, "O134–Al179": 2.62, "Al156–O210": 2.58, "Al188–O229": 2.78}}]}, "charge +1": {"HSE06": [{"eV_higher": 1.44, "net_spin_moment_mu_B": 1, "new_bonds_angstrom": {"O62–Ti271": 2.05, "O82–Al176": 1.97, "O98–Ti271": 2.21, "O105–Al153": 1.97, "O113–Ti271": 1.95, "O115–Ti271": 2.01, "O134–H272": 0.96, "Al163–O254": 2.28, "O210–Ti271": 1.9}, "broken_bonds_angstrom": {"In40–O105": 3.16, "O82–Al149": 2.68, "O134–Al179": 2.81, "Al188–O229": 2.68}}]}, "charge 0": {"r²SCAN": [{"eV_higher": 0.08, "net_spin_moment_mu_B": 0, "new_bonds_angstrom": {"O62–Ti271": 1.94, "O98–Ti271": 2.55, "O113–Ti271": 1.91, "O115–Ti271": 1.97, "Al146–O213": 2.16, "O210–Ti271": 1.89, "Ti271–H272": 1.71}}]}}, "charges_tried_and_not_held_with_the_passivant": {"HSE06": {"−1": "an electron lay in the stack's own empty states, wholly or in part"}, "r²SCAN": {"+1": "an electron lay in the stack's own empty states, wholly or in part", "−1": "an electron lay in the stack's own empty states, wholly or in part"}}, "run_times": ["r²SCAN relaxation in our DFT code, 34 runs (270 to 271 atoms): 71 to 609 s each on 16 vCPUs (AMD EPYC).", "search of the defect's forms with the learned potential PET-MAD, 6 runs (270 to 271 atoms): 305 to 527 s each on 16 vCPUs (AMD EPYC, Intel Xeon).", "r²SCAN single point with a search for lower states in our DFT code, 5 runs (270 to 271 atoms): 123 to 155 s each on 16 vCPUs (AMD EPYC).", "r²SCAN rough single points on the proposed forms in our DFT code, 19 runs (270 to 271 atoms): 37 to 503 s each on 16 vCPUs (AMD EPYC, AMD EPYC 9755, Intel Xeon, Intel Xeon 6975P-C).", "r²SCAN relaxation in our DFT code, 35 runs (270 to 271 atoms): 12 to 32 s each on one H100.", "relaxations with a learned potential, and not DFT, 13 runs (270 to 271 atoms): 5 to 12 s each on one shared H100.", "r²SCAN single point with a search for lower states in our DFT code, 3 runs (270 to 271 atoms): 15 to 16 s each on one H100.", "HSE06 relaxation in our DFT code, 2 runs (270 to 271 atoms): 19 to 29 s each on one H200.", "HSE06 single point with a search for lower states in our DFT code (270 atoms): 35 s on one H200.", "HSE06 relaxation in our DFT code, 12 runs (270 to 271 atoms): 18 to 120 s each on one H100.", "HSE06 single point with a search for lower states in our DFT code, 6 runs (270 to 271 atoms): 38 to 74 s each on one H100.", "HISS single point with a search for lower states in our DFT code, 6 runs (270 to 271 atoms): 56 to 98 s each on one H100.", "TASK single point with a search for lower states in our DFT code, 5 runs (270 to 271 atoms): 16 to 28 s each on one H100.", "TASK single point with a search for lower states in our DFT code (270 atoms): 129 s on 16 vCPUs (AMD EPYC).", "r²SCAN displacements of hydrogen in our DFT code (271 atoms): 755 s on 16 vCPUs (AMD EPYC 9755).", "HSE06 relaxation in our DFT code (271 atoms): 598 s on 16 vCPUs (AMD EPYC).", "HSE06 relaxation in our DFT code (271 atoms): 389 s on 32 vCPUs (AMD EPYC).", "HSE06 single point with a search for lower states in our DFT code, 2 runs (271 atoms): 563 to 644 s each on 32 vCPUs (AMD EPYC)."]}